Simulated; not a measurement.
{"formula": "MoCo2Ru", "space_group": "P4/mmm", "property": "altermagnetism and spin splitting", "method": {"name": "r²SCAN", "program": "The DFT code and BoltzTraP2 26.3.1", "known_error": "Its classing of a given order agreed with a second analysis for all 137 antiferromagnets in our tests, and r²SCAN overstated the largest splitting by 40% in the one metal that we set against photoemission (Yang et al., arXiv:2405.12575)."}, "notes": ["In the calculated order, spins are opposed in all of the Co–Co pairs at 2.61 Å and in none at 3.67 Å. The real crystal's pattern can be another.", "The remaining notes are on the crystal's structure and ground state.", "r²SCAN puts the magnetic metals Cr, Fe and Co too low in energy beside many of their compounds, so one that has been made can seem unstable, most of all where that element is among its competing phases.", "r²SCAN can give a metal moments that are too large, or that the real one lacks, and can choose the wrong order."], "structure": {"cell": {"a": 3.691, "c": 3.674}, "sites": [["Mo", "1a", 0, 0, 0], ["Co", "2e", 0, 0.5, 0.5], ["Ru", "1c", 0.5, 0.5, 0]], "relaxed_in": "r²SCAN", "starting_structure": "a calculated one from the Alexandria database"}, "values": {"is_altermagnet": true, "largest_spin_moment_within_a_sphere_μB": 1.33, "wave_type": "d", "mean_splitting_in_the_top_1_eV_of_filled_states_eV": 0.137, "mean_splitting_in_the_bottom_1_eV_of_empty_states_eV": 0.16, "largest_splitting_in_those_filled_states_eV": 0.776, "largest_spin_polarisation_of_a_current_percent": 9, "is_clearly_below_other_sorts_of_order": null, "best_other_order_less_best_altermagnet_meV_per_magnetic_atom": 8.4}, "ground_state": {"method": "r²SCAN", "program": "dft", "energy_above_hull_meV_per_atom": 136, "magnetic_order": "antiferromagnetic"}, "notes_on_the_results": {"notes": ["It is an altermagnet, of d-wave type. No translation or inversion takes one spin's atoms to the other's, but a fourfold rotation does. So the two spins' bands are split, with a sign that changes across two surfaces through Γ. Of the orders that were searched, the best that isn't an altermagnet lies 8.4 meV per Co higher. An order that alternates from cell to cell is no altermagnet. For each of the 5 distinct ways to double the cell, the one that is most like this order was also run, with no atom moved from this order's own relaxed structure. The lowest of those, which alternates across the (001) planes, lies 12 meV per Co higher. The energy that is given for the best other order counts the lowest of the doubled cells too.", "The splittings leave out spin–orbit coupling, and are between each band and the same band of the other spin at its k-point. A mean splitting is over a mesh of 1,009 k-points that is skewed to keep off the planes where symmetry allows no splitting. The largest splitting found in the top 1 eV of the filled states is 0.78 eV, between −1.76 and −0.99 eV from the Fermi level, at a point near k = (0.5, 0, 0.04). Bands are paired in order of energy, which understates a splitting where they cross. By BoltzTraP2, at 300 K and with one relaxation time for both spins, a current is polarised by up to 9%, one way along [0 1 0] and the other way along [1 0 0]. Here k is in the reciprocal axes of the conventional cell."]}, "run_times": {"this_property": ["r²SCAN single point with band energies (4 atoms, 4,056 k-points, bands at 504 k-points, spin-polarised): 37 s on 16 vCPUs (Intel Xeon).", "BoltzTraP2, band interpolation and Boltzmann transport for one spin (4 atoms, 8 bands, 650 irreducible k-points): 7 s on 16 vCPUs (AMD EPYC).", "r²SCAN single point, 6 runs (spin-polarised): from 16 s to 58 s (both of those: 8 atoms, 384 k-points) on 4 vCPUs (Intel Xeon), summing to 3.5 min.", "Together these used 26 vCPU-minutes."]}}